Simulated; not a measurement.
{"material": "amorphous SiO₂/largely crystalline HfO₂ with an oxide layer of 75% Yb and 25% Ba", "family": "dipole layers between amorphous silica and largely crystalline hafnia", "design": {"dopant": "Ba", "codopant": "Yb", "share": 75}, "added_cations_1e14_per_cm2": {"Ba": 1.81, "Yb": 5.44}, "method": "Learned potentials made this structure. NEP89 quenched the two films, and PET-MAD relaxed them, and then, with every mass set to 25 u, melted the middle of the stack at 5000 K, held it at 3200 K for 4.5 ps, cooled it to 1400 K in 9 ps and then to 100 K, and relaxed it. r²SCAN in VASP at 420 eV (PAW, Γ point, dipole correction) then relaxed it for up to 12 steps, towards 0.12 eV/Å. Atoms tagged 0 stayed where the potentials put them, and those tagged 2 moved as one body. A threshold shift is the vacuum step of a blank, which is the same stack with a layer of HfO₂, less this stack's. The learned potential is poor for open 4f shells, so it melted Lu in place of Yb, and only the DFT relaxation tells the two apart. There Yb is trivalent, with its 4f electrons held in the core, so their levels are left out of the gap. Our DFT code has no PAW file of Eu, Gd or Yb with 4f in the core, so VASP calculated these cells. The undoped ones are our DFT code's.", "check_against_measurements": "This method missed its check: for six elements, differences between mean shifts were 0.32 V off, where 0.25 was allowed and predicting no change gives 0.44. That supports a large change's direction, and not its size. The other quantities are unchecked. No measured shift was compared for Ba. No measured shift was compared for Yb.", "limits": "There is no silicon channel, gate metal or fixed charge, and the layer was put at the interface by hand. The potentials have no explicit long-range electrostatics. PET-MAD's energies favour large dipoles more than r²SCAN's do, so it probably exaggerates differences between layers. The slab's free faces can set its gap. The melt's height is fixed by an assumed volume for each oxide, which the added thickness mostly repeats.", "note": "This is one small glass. Its step scatters from glass to glass by 0.6 to 1.2 V, depending on the layer, so only the mean of many is a prediction. A state's shares are of its weight inside VASP's PAW spheres, and another division would give other shares.", "zero_of_the_shifts": "The blank only adds HfO₂ to HfO₂, which should shift nothing, yet its vacuum step lies 0.26 ± 0.05 V from that of the stack with no layer, for an unknown cause. So the zero of these shifts is unsure by about that much, and those from the blank were mostly more negative than the measured ones.", "threshold_shift_of_all_cells_V": {"mean": -0.688, "standard_error": 0.084, "cells": 128, "mean_from_the_stack_with_no_layer": -0.423}, "r2SCAN": {"vacuum_step_hafnia_less_silica_eV": -1.159, "slab_gap_eV": 4.328, "highest_filled_state_shares": {"Si": 0.0, "O": 0.96, "Hf": 0.0, "Yb": 0.04, "Ba": 0.0}, "lowest_empty_state_shares": {"Si": 0.0, "O": 0.14, "Hf": 0.85, "Yb": 0.01, "Ba": 0.0}, "threshold_shift_V": -0.246, "largest_force_left_eV_per_angstrom": 0.264, "dopants": {"Ba": {"effective_coordination_number": 4.99, "oxygen_bond_angstrom": 2.694, "share_of_its_oxygens_on_Si": 0.67, "share_of_its_oxygens_on_Hf": 0.44}, "Yb": {"effective_coordination_number": 5.0, "oxygen_bond_angstrom": 2.181, "share_of_its_oxygens_on_Si": 0.45, "share_of_its_oxygens_on_Hf": 0.5}}, "Si_O_Si_bridges": 41, "oxygens_on_one_Si": 14, "O_O_bonds": 0}, "structure_from_the_learned_potentials": {"cell_angstrom": [10.5, 10.5, 29.0], "elements": "Si O Si O O Si Si O Si O O O O Si O Si O O O O Si O Si O O Si Si Si O O O O Si O O Si O O O Si O O O Si O Si O O O O O O O Si Si O O O O O O O Si Si Si O Si O O Si O O O Hf O O O Hf Hf O Hf O O O O O O O O O O Hf O O O Hf O O O Hf O O O O O Hf O O O Hf O Hf O Hf Hf O Hf O O O O O Hf Hf O Hf Hf O O O Hf O Hf Hf O O Hf O O O Hf O Hf Hf O O Yb O Yb Yb O Ba O Yb O O Ba Yb O Yb O O O", "tags": "0000110001101111111110100001111010101101010011010100110011100000000011001221112122121221222111111121221122212212212212111222111122122112212221111111111111111111111", "positions_angstrom": [[4.75, 7.036, 8.504], [2.42, 5.132, 5.758], [0.911, 1.338, 6.023], [9.968, 1.146, 5.254], [7.216, 7.027, 12.967], [7.308, 5.628, 9.126], [4.015, 5.354, 6.136], [6.361, 6.863, 8.714], [9.177, 10.267, 5.687], [10.238, 8.294, 9.71], [5.606, 8.912, 12.54], [8.077, 5.046, 7.857], [3.716, 4.95, 12.63], [4.526, 9.102, 13.778], [6.305, 4.46, 9.61], [8.495, 9.479, 15.413], [2.813, 4.319, 10.22], [8.926, 4.208, 16.65], [4.54, 0.241, 9.016], [2.188, 8.894, 9.004], [1.495, 4.621, 9.306], [4.184, 5.686, 7.745], [3.642, 9.442, 9.626], [8.884, 2.545, 7.969], [4.571, 6.675, 5.348], [6.017, 2.934, 6.111], [1.333, 4.062, 6.352], [7.252, 8.621, 12.662], [8.096, 8.058, 16.186], [8.111, 3.496, 11.191], [4.642, 7.804, 14.794], [9.097, 10.41, 7.327], [3.653, 3.747, 11.516], [2.568, 8.235, 5.367], [4.914, 0.076, 14.376], [8.727, 3.839, 6.996], [0.305, 9.814, 11.799], [8.244, 9.117, 11.384], [7.56, 3.459, 5.906], [9.316, 4.696, 10.995], [10.188, 4.301, 6.359], [6.694, 1.688, 9.797], [1.618, 2.688, 5.517], [0.97, 7.788, 8.72], [1.372, 6.26, 9.078], [9.684, 9.573, 10.65], [4.386, 8.223, 7.444], [2.733, 2.595, 12.206], [6.209, 0.022, 7.363], [9.627, 0.474, 9.717], [0.701, 8.116, 7.185], [10.209, 9.089, 5.167], [0.059, 4.172, 9.969], [3.776, 0.91, 15.147], [6.171, 10.5, 5.733], [0.667, 1.459, 7.623], [8.462, 5.884, 10.229], [5.204, 3.168, 11.381], [4.305, 7.878, 9.834], [5.818, 1.536, 5.272], [7.659, 10.104, 5.157], [1.819, 3.884, 7.873], [4.148, 8.184, 5.821], [5.887, 1.155, 8.473], [1.2, 8.951, 5.881], [4.926, 4.071, 5.719], [9.696, 1.158, 8.213], [5.078, 9.391, 5.232], [9.999, 5.261, 12.314], [6.62, 3.166, 10.53], [1.77, 10.483, 5.893], [5.759, 2.565, 7.682], [1.105, 7.745, 20.206], [4.319, 2.489, 23.419], [0.319, 9.492, 21.83], [6.761, 4.246, 20.18], [0.582, 0.957, 16.547], [5.322, 9.375, 19.737], [6.985, 7.739, 22.316], [3.894, 2.68, 18.066], [4.322, 5.988, 23.417], [3.176, 0.74, 23.84], [0.8, 3.739, 15.124], [5.618, 7.737, 23.788], [9.542, 4.234, 19.894], [0.321, 5.991, 21.83], [5.57, 9.491, 21.832], [6.508, 2.937, 17.993], [0.366, 4.239, 23.785], [8.095, 2.489, 22.027], [8.098, 5.989, 22.025], [2.807, 4.26, 18.69], [6.789, 7.666, 20.145], [2.318, 1.075, 14.395], [4.226, 4.248, 20.123], [5.381, 5.979, 19.65], [9.065, 2.316, 18.266], [1.507, 4.241, 20.256], [8.426, 4.239, 23.838], [0.342, 5.943, 19.654], [5.567, 2.49, 21.831], [3.178, 7.74, 23.839], [1.217, 2.893, 18.143], [1.451, 9.467, 17.948], [0.316, 2.488, 21.827], [9.571, 2.488, 23.415], [3.175, 4.24, 23.843], [8.22, 0.238, 16.41], [5.617, 4.238, 23.788], [9.574, 9.488, 23.418], [6.572, 9.467, 18.197], [9.57, 5.988, 23.415], [0.369, 0.74, 23.787], [7.77, 7.714, 18.143], [1.734, 4.239, 22.314], [2.848, 9.49, 22.028], [10.411, 2.791, 16.56], [5.57, 5.988, 21.831], [9.519, 0.65, 19.983], [3.339, 10.495, 16.421], [1.664, 5.847, 18.096], [8.428, 0.741, 23.842], [4.321, 9.489, 23.417], [6.984, 0.739, 22.317], [4.242, 2.445, 15.337], [0.36, 9.554, 19.654], [8.093, 0.46, 18.468], [6.775, 0.868, 20.068], [2.845, 2.49, 22.029], [2.848, 5.988, 22.028], [5.373, 2.491, 19.63], [5.618, 0.741, 23.789], [1.734, 0.738, 22.313], [1.337, 9.677, 15.872], [6.741, 5.906, 18.06], [8.096, 9.49, 22.034], [1.736, 7.739, 22.314], [4.277, 0.575, 19.5], [8.427, 7.736, 23.842], [0.368, 7.74, 23.786], [6.984, 4.239, 22.314], [9.219, 6.371, 18.599], [8.088, 4.314, 18.472], [10.486, 2.436, 19.807], [4.294, 5.416, 17.872], [3.639, 5.163, 15.325], [3.159, 6.811, 16.543], [3.281, 10.048, 11.038], [5.339, 6.067, 13.735], [2.064, 0.446, 12.316], [1.501, 0.803, 20.1], [1.339, 7.35, 12.631], [1.651, 7.735, 15.486], [2.594, 0.943, 18.199], [10.069, 9.39, 15.007], [6.448, 4.9, 14.948], [8.874, 5.779, 14.678], [2.663, 3.536, 14.252], [4.309, 7.728, 19.327], [5.298, 4.007, 16.428], [2.93, 9.198, 13.439], [7.715, 9.478, 13.977], [9.141, 9.149, 18.659]]}, "structure_after_r2SCAN": {"cell_angstrom": [10.5, 10.5, 29.0], "elements": "Si O Si O O Si Si O Si O O O O Si O Si O O O O Si O Si O O Si Si Si O O O O Si O O Si O O O Si O O O Si O Si O O O O O O O Si Si O O O O O O O Si Si Si O Si O O Si O O O Hf O O O Hf Hf O Hf O O O O O O O O O O Hf O O O Hf O O O Hf O O O O O Hf O O O Hf O Hf O Hf Hf O Hf O O O O O Hf Hf O Hf Hf O O O Hf O Hf Hf O O Hf O O O Hf O Hf Hf O O Yb O Yb Yb O Ba O Yb O O Ba Yb O Yb O O O", "tags": "0000110001101111111110100001111010101101010011010100110011100000000011001221112122121221222111111121221122212212212212111222111122122112212221111111111111111111111", "positions_angstrom": [[4.75, 7.036, 8.504], [2.42, 5.132, 5.758], [0.911, 1.338, 6.023], [9.968, 1.146, 5.254], [7.375, 6.932, 12.898], [7.329, 5.643, 9.127], [4.015, 5.354, 6.136], [6.361, 6.863, 8.714], [9.177, 10.267, 5.687], [10.261, 8.304, 9.712], [5.676, 8.741, 12.5], [8.077, 5.046, 7.857], [3.856, 4.917, 12.558], [4.611, 9.04, 13.735], [6.34, 4.467, 9.626], [8.815, 9.306, 15.262], [2.888, 4.362, 10.152], [9.182, 3.991, 16.512], [4.54, 0.24, 9.045], [2.192, 8.906, 9.001], [1.529, 4.636, 9.292], [4.184, 5.686, 7.745], [3.645, 9.424, 9.644], [8.884, 2.545, 7.969], [4.571, 6.675, 5.348], [6.017, 2.934, 6.111], [1.333, 4.062, 6.352], [7.346, 8.524, 12.615], [8.467, 7.885, 16.065], [8.174, 3.488, 11.156], [4.759, 7.76, 14.76], [9.097, 10.41, 7.327], [3.729, 3.748, 11.416], [2.568, 8.235, 5.367], [5.112, 0.03, 14.186], [8.727, 3.839, 6.996], [0.341, 9.873, 11.759], [8.283, 9.092, 11.34], [7.56, 3.459, 5.906], [9.367, 4.693, 10.958], [10.188, 4.301, 6.359], [6.751, 1.672, 9.76], [1.618, 2.688, 5.517], [0.97, 7.788, 8.72], [1.378, 6.265, 9.067], [9.708, 9.59, 10.631], [4.386, 8.223, 7.444], [2.776, 2.613, 12.073], [6.209, 0.022, 7.363], [9.626, 0.484, 9.708], [0.701, 8.116, 7.185], [10.209, 9.089, 5.167], [0.102, 4.153, 9.943], [4.04, 0.916, 14.997], [6.171, 10.5, 5.733], [0.667, 1.459, 7.623], [8.503, 5.888, 10.211], [5.252, 3.107, 11.316], [4.296, 7.857, 9.836], [5.818, 1.536, 5.272], [7.659, 10.104, 5.157], [1.819, 3.884, 7.873], [4.148, 8.184, 5.821], [5.887, 1.155, 8.473], [1.2, 8.951, 5.881], [4.926, 4.071, 5.719], [9.696, 1.158, 8.213], [5.078, 9.391, 5.232], [10.087, 5.252, 12.26], [6.684, 3.146, 10.502], [1.77, 10.483, 5.893], [5.759, 2.565, 7.682], [1.464, 7.563, 20.041], [4.663, 2.324, 23.258], [0.663, 9.328, 21.67], [7.111, 4.093, 20.04], [0.748, 0.782, 16.243], [5.702, 9.207, 19.595], [7.329, 7.574, 22.155], [4.254, 2.522, 17.956], [4.665, 5.823, 23.257], [3.52, 0.575, 23.68], [1.072, 3.669, 15.055], [5.962, 7.572, 23.627], [9.908, 4.049, 19.739], [0.665, 5.826, 21.669], [5.913, 9.327, 21.671], [6.837, 2.815, 17.871], [0.71, 4.074, 23.624], [8.439, 2.324, 21.866], [8.441, 5.824, 21.864], [3.155, 4.082, 18.566], [7.133, 7.495, 19.998], [2.609, 1.214, 14.257], [4.576, 4.084, 19.989], [5.723, 5.816, 19.51], [9.403, 2.144, 18.153], [1.848, 4.064, 20.112], [8.769, 4.074, 23.677], [0.673, 5.76, 19.513], [5.91, 2.325, 21.671], [3.521, 7.575, 23.679], [1.575, 2.656, 17.992], [1.77, 9.41, 17.796], [0.66, 2.323, 21.667], [9.914, 2.323, 23.254], [3.518, 4.075, 23.682], [8.58, 0.032, 16.304], [5.96, 4.073, 23.627], [9.917, 9.323, 23.258], [6.949, 9.284, 18.067], [9.914, 5.823, 23.255], [0.713, 0.575, 23.626], [8.127, 7.536, 18.009], [2.078, 4.074, 22.154], [3.191, 9.325, 21.867], [10.711, 2.622, 16.433], [5.913, 5.824, 21.67], [9.897, 0.465, 19.818], [3.582, 10.453, 16.231], [1.967, 5.625, 17.966], [8.771, 0.576, 23.682], [4.665, 9.324, 23.256], [7.328, 0.574, 22.156], [4.581, 2.415, 15.222], [0.719, 9.38, 19.505], [8.467, 0.265, 18.335], [7.141, 0.702, 19.92], [3.188, 2.325, 21.869], [3.192, 5.823, 21.867], [5.733, 2.332, 19.488], [5.961, 0.576, 23.629], [2.077, 0.574, 22.152], [1.634, 9.543, 15.688], [7.074, 5.74, 17.914], [8.44, 9.325, 21.874], [2.08, 7.574, 22.153], [4.657, 0.399, 19.359], [8.771, 7.572, 23.681], [0.712, 7.576, 23.626], [7.327, 4.074, 22.153], [9.546, 6.171, 18.469], [8.43, 4.151, 18.351], [10.84, 2.253, 19.656], [4.604, 5.284, 17.789], [3.943, 5.093, 15.258], [3.42, 6.695, 16.498], [3.317, 9.965, 11.098], [5.488, 6.016, 13.668], [2.11, 0.507, 12.283], [1.86, 0.633, 19.98], [1.165, 7.461, 12.741], [1.848, 7.588, 15.52], [2.974, 0.781, 18.106], [10.365, 9.183, 14.721], [6.665, 4.83, 14.797], [9.059, 5.611, 14.617], [2.924, 3.513, 14.172], [4.673, 7.586, 19.169], [5.636, 3.925, 16.331], [2.96, 9.229, 13.575], [7.869, 9.351, 13.926], [9.496, 8.939, 18.552]]}, "run_times": ["melt and quench of 2 cells with the learned potential PET-MAD, 64 runs (163 atoms): 3,443 to 9,035 s each on 4 vCPUs (AMD EPYC, Intel Xeon).", "r²SCAN relaxation in VASP, 128 runs (163 atoms): 1,469 to 5,126 s each on 16 vCPUs (AMD EPYC, Intel Xeon).", "HSE06 single point in VASP, 4 runs (163 atoms): 1,320 to 2,649 s each on 16 vCPUs (AMD EPYC, Intel Xeon)."]}